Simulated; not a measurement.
{"material": "AuSb₂ on 4H-SiC(0001)", "family": "contacts to silicon carbide", "design": {"semiconductor": "4H-SiC", "face": "(0001)", "contact": "AuSb2"}, "name": "AuSb₂ on 4H-SiC(0001)", "semiconductor": "4H-SiC", "semiconductor_face": "(0001)", "contact": "AuSb2", "contact_structure": "relaxed from COD 9016730", "contact_space_group": "Pa-3", "spin": "none, so any magnetic order is left out", "terminating_element": null, "segregated_element": null, "method": "Periodic cells of alternating semiconductor and contact, each with two interfaces and its own orientation of the contact, which takes the strain. The learned potential PET-MAD chose each cell's endings and arrangement. Our DFT code then relaxed all but the semiconductor's middle in r²SCAN (PAW, 480 eV). A barrier joins r²SCAN's Fermi level to the bulk's HSE06 band edges through the electrostatic potential in that middle, with spin–orbit coupling in the valence edge. It is the named face's, and the interface energy is the mean of that face's and the opposite one's. The interface energy is against the bulk semiconductor and the strained contact, whose strain energy is the learned potential's, at the chemical potentials given, which are in the middle of any range that is left free, and against the pure element for any added atoms. That with no reservoir has each cell at the potentials that favour it least, of those that the two crystals allow. A relaxation has settled once its forces are under 0.12 eV/Å and the next step promises under 0.03 eV, or once they are under 0.35 eV/Å and two steps have gained under 0.03 eV.", "check_against_measurements": {"summary": "This method failed its comparison with measurements on such contacts. Against 8 published barriers of cleanly laid or reacted contacts on bare 6H-SiC, it was 0.39 eV off (root mean square), and 0.18 eV too high on average. Seven more, on oxygen-covered 3C-SiC, were 0.71 eV too low. Over all 15, the difference between two contacts was 0.51 eV off, which is worse than the 0.41 eV of predicting none, and had the right sign in only 12 of 23 pairs that differ by 0.2 eV or more. Most compounds, and interface energies, are unchecked. The calculated gaps are 0.11 to 0.14 eV under the measured ones in Hara's thesis (Kyoto University). So these values are this method's, and aren't known to be a real contact's.", "properties": {}}, "notes": ["with one cell, the barrier is that of the arrangement found, and another search could give a different one", "on this polar face the barrier is rough, as the potential's slope in the semiconductor's middle is followed in a straight line to the face", "every interface is clean and at 0 K; the search lets the outer 3 to 4 Å of each crystal mix, which for a reactive metal can take up most or all of the contact, as that may be only 11 Å thick", "the search is short and can miss the lowest arrangement, and the barriers have no image lowering or band bending", "the k-mesh is shifted to leave out the zone's centre, so states at a band's very edge aren't sampled; a negative barrier means that the Fermi level lies in the band, and its size is rough", "VASP supplied the band edges' small steps from the k-mesh to the true extrema, and the spin–orbit shift", "the search could add or remove outer atoms, so the element that meets the contact needn't be the one that usually ends this face"], "electron_barrier_eV": 1.31, "hole_barrier_eV": 1.83, "hse06_band_gap_eV": 3.14, "interface_energy_J_per_m2": 1.78, "interface_energy_with_no_reservoir_J_per_m2": 2.09, "values_are": "means over the cells", "cells_without_a_result": 0, "barrier_standard_error_eV": 0.27, "barrier_standard_error_is": "from the 0.27 eV by which such a contact's cells usually scatter", "chemical_potentials_against_the_elements_eV": {"Si": -0.36, "C": -0.36, "Au": -0.09, "Sb": -0.04}, "cells": [{"contact_face": "(111)", "contact_strains_percent": [-3.1, -3.1], "area_angstrom2": 73.7, "formula": "C72Au17Sb25Si79", "electron_barrier_eV": 1.31, "hole_barrier_eV": 1.83, "interface_energy_J_per_m2": 1.78, "rough_electron_barrier_at_the_opposite_face_eV": 1.9, "k_mesh": [4, 4, 1], "largest_force_eV_per_angstrom": 0.05, "relaxation_settled": true, "thickest_mixed_layer_angstrom": 0.0, "contact_atoms": 42, "contact_atoms_over_3.6_angstrom_from_the_semiconductors": 24, "structure_from_the_learned_potential": {"lattice_angstrom": [[9.227, 0.0, 0.0], [-4.614, 7.991, 0.0], [5.157, -1.357, 36.19]], "species": ["Sb", "Sb", "Sb", "Sb", "Sb", "Sb", "Sb", "Au", "Au", "Au", "Au", "Au", "Si", "Si", "Si", "Si", "Si", "Si", "Si", "C", "C", "C", "C", "C", "C", "C", "C", "C", "Si", "Si", "Si", "Si", "Si", "Si", "Si", "Si", "Si", "C", "C", "C", "C", "C", "C", "C", "C", "C", "Si", "Si", "Si", "Si", "Si", "Si", "Si", "Si", "Si", "C", "C", "C", "C", "C", "C", "C", "C", "C", "Si", "Si", "Si", "Si", "Si", "Si", "Si", "Si", "Si", "C", "C", "C", "C", "C", "C", "C", "C", "C", "Si", "Si", "Si", "Si", "Si", "Si", "Si", "Si", "Si", "C", "C", "C", "C", "C", "C", "C", "C", "C", "Si", "Si", "Si", "Si", "Si", "Si", "Si", "Si", "Si", "C", "C", "C", "C", "C", "C", "C", "C", "C", "Si", "Si", "Si", "Si", "Si", "Si", "Si", "Si", "Si", "C", "C", "C", "C", "C", "C", "C", "C", "C", "Si", "Si", "Si", "Si", "Si", "Si", "Si", "Si", "Si", "C", "C", "C", "C", "C", "C", "C", "C", "C", "Si", "Si", "Si", "Si", "Si", "Si", "Si", "Si", "Si", "Au", "Au", "Au", "Au", "Sb", "Sb", "Sb", "Sb", "Sb", "Sb", "Sb", "Sb", "Sb", "Au", "Au", "Au", "Au", "Sb", "Sb", "Sb", "Sb", "Sb", "Sb", "Sb", "Sb", "Au", "Au", "Au", "Au", "Sb"], "cartesian_positions_angstrom": [[5.587, 2.622, -13.767], [-0.289, 0.451, -13.793], [-0.272, 4.564, -13.549], [2.069, 6.826, -13.016], [5.458, 5.311, -12.836], [2.0, 2.856, -12.738], [4.746, 0.605, -11.709], [-1.454, 5.895, -11.303], [0.73, 0.654, -11.272], [3.129, 4.985, -11.201], [6.719, 1.66, -10.068], [2.992, 2.192, -10.072], [2.691, 7.167, -9.784], [-3.298, 6.832, -9.777], [-0.061, 2.288, -9.724], [-1.897, 4.089, -9.711], [0.305, 6.588, -9.718], [1.264, 4.362, -9.652], [4.97, 4.625, -9.66], [-3.079, 7.115, -7.911], [-0.01, 7.051, -7.905], [0.006, 1.817, -7.878], [3.067, 7.094, -7.894], [3.089, 1.795, -7.908], [-1.568, 4.416, -7.858], [4.616, 4.446, -7.823], [1.545, 4.437, -7.795], [6.172, 1.763, -7.816], [4.615, 0.884, -7.354], [1.563, 0.917, -7.317], [7.694, 0.897, -7.257], [-1.557, 6.204, -7.271], [3.089, 3.531, -7.243], [4.607, 6.225, -7.246], [6.133, 3.512, -7.204], [1.543, 6.21, -7.207], [-0.011, 3.563, -7.192], [1.54, 6.219, -5.329], [4.611, 0.875, -5.394], [3.08, 3.551, -5.342], [4.612, 6.222, -5.352], [7.704, 0.882, -5.352], [6.148, 3.547, -5.322], [-1.544, 6.211, -5.367], [1.54, 0.891, -5.388], [-0.006, 3.556, -5.319], [3.08, 7.109, -4.718], [6.147, 1.76, -4.737], [4.611, 4.441, -4.72], [-3.076, 7.113, -4.736], [0.007, 1.768, -4.727], [-1.547, 4.44, -4.715], [-0.006, 7.109, -4.734], [3.082, 1.768, -4.743], [1.544, 4.438, -4.716], [3.076, 7.103, -2.836], [6.152, 1.776, -2.836], [4.614, 4.44, -2.836], [-3.076, 7.103, -2.836], [0.0, 1.776, -2.836], [-1.538, 4.44, -2.836], [0.0, 7.103, -2.836], [3.076, 1.776, -2.836], [1.538, 4.44, -2.836], [0.0, 0.0, -2.205], [7.69, 2.664, -2.205], [6.152, 5.327, -2.205], [-1.538, 7.991, -2.205], [1.538, 2.664, -2.205], [0.0, 5.327, -2.205], [1.538, 7.991, -2.205], [4.614, 2.664, -2.205], [3.076, 5.327, -2.205], [0.0, 0.0, -0.312], [7.69, 2.664, -0.312], [6.152, 5.327, -0.312], [-1.538, 7.991, -0.312], [1.538, 2.664, -0.312], [0.0, 5.327, -0.312], [1.538, 7.991, -0.312], [4.614, 2.664, -0.312], [3.076, 5.327, -0.312], [3.076, 7.103, 0.312], [6.152, 1.776, 0.312], [4.614, 4.44, 0.312], [-3.076, 7.103, 0.312], [0.0, 1.776, 0.312], [-1.538, 4.44, 0.312], [0.0, 7.103, 0.312], [3.076, 1.776, 0.312], [1.538, 4.44, 0.312], [3.076, 7.103, 2.199], [6.152, 1.776, 2.199], [4.614, 4.44, 2.199], [-3.076, 7.103, 2.199], [0.0, 1.776, 2.199], [-1.538, 4.44, 2.199], [0.0, 7.103, 2.199], [3.076, 1.776, 2.199], [1.538, 4.44, 2.199], [1.538, 6.215, 2.83], [4.614, 0.888, 2.83], [3.076, 3.552, 2.83], [4.614, 6.215, 2.83], [7.69, 0.888, 2.83], [6.152, 3.552, 2.83], [-1.538, 6.215, 2.83], [1.538, 0.888, 2.83], [0.0, 3.552, 2.83], [1.538, 6.218, 4.729], [4.613, 0.89, 4.729], [3.077, 3.554, 4.729], [4.616, 6.218, 4.729], [7.69, 0.889, 4.728], [6.153, 3.555, 4.728], [-1.539, 6.215, 4.728], [1.539, 0.89, 4.729], [0.001, 3.552, 4.729], [3.077, 7.104, 5.347], [6.152, 1.779, 5.344], [4.615, 4.442, 5.347], [-3.074, 7.106, 5.348], [0.0, 1.776, 5.347], [-1.536, 4.44, 5.349], [-0.002, 7.104, 5.344], [3.076, 1.778, 5.349], [1.538, 4.44, 5.348], [-0.003, 7.106, 7.239], [4.618, 4.446, 7.241], [0.002, 1.775, 7.242], [3.076, 7.104, 7.243], [6.15, 1.78, 7.239], [1.538, 4.439, 7.243], [-1.534, 4.44, 7.247], [3.074, 1.782, 7.248], [-3.073, 7.105, 7.25], [1.534, 7.994, 7.853], [0.005, 5.331, 7.868], [3.079, 0.008, 7.864], [3.076, 5.324, 7.867], [-1.534, 2.66, 7.864], [-4.614, 7.994, 7.866], [4.614, 2.674, 7.863], [-3.071, 5.326, 7.87], [1.532, 2.666, 7.876], [1.525, 7.995, 9.752], [3.078, 5.318, 9.761], [0.007, 5.337, 9.772], [7.697, 2.652, 9.764], [-4.617, 7.988, 9.775], [4.613, 2.685, 9.766], [-3.063, 5.324, 9.783], [3.08, 0.017, 9.787], [1.522, 2.665, 9.787], [3.062, 7.096, 10.358], [6.147, 1.781, 10.364], [-1.52, 4.426, 10.386], [-3.076, 7.102, 10.365], [3.078, 1.804, 10.38], [0.004, 7.11, 10.406], [1.542, 4.446, 10.439], [4.616, 4.454, 10.452], [-0.006, 1.765, 10.459], [-0.041, 7.068, 12.805], [1.551, 4.484, 12.887], [4.766, 4.61, 12.862], [-0.077, 1.619, 12.908], [2.889, 6.98, 12.953], [6.063, 1.808, 12.968], [-1.263, 4.243, 13.0], [-2.886, 7.368, 12.988], [3.031, 2.157, 13.048], [5.843, 5.544, 15.301], [8.355, 1.092, 15.61], [1.648, 4.903, 15.64], [3.707, 1.155, 16.018], [-0.737, 6.458, 16.559], [1.398, 2.394, 16.941], [3.714, 6.49, 16.819], [6.061, 2.419, 16.699], [-0.92, 3.833, 17.394], [0.372, 0.313, 18.508], [1.473, 6.67, 18.432], [4.866, 4.402, 18.307], [-1.777, 7.057, 19.246], [6.081, 1.351, 19.442], [2.576, 3.099, 19.368], [-0.82, 3.771, 20.318], [8.43, 1.102, 20.928], [6.031, 5.077, 20.724], [3.784, 1.176, 20.942], [1.499, 5.203, 20.795], [3.826, 6.416, 21.658]]}, "structure_relaxed_in_r2scan": {"lattice_angstrom": [[9.227, 0.0, 0.0], [-4.614, 7.991, 0.0], [5.209, -1.299, 36.186]], "species": ["Sb", "Sb", "Sb", "Sb", "Sb", "Sb", "Sb", "Au", "Au", "Au", "Au", "Au", "Si", "Si", "Si", "Si", "Si", "Si", "Si", "C", "C", "C", "C", "C", "C", "C", "C", "C", "Si", "Si", "Si", "Si", "Si", "Si", "Si", "Si", "Si", "C", "C", "C", "C", "C", "C", "C", "C", "C", "Si", "Si", "Si", "Si", "Si", "Si", "Si", "Si", "Si", "C", "C", "C", "C", "C", "C", "C", "C", "C", "Si", "Si", "Si", "Si", "Si", "Si", "Si", "Si", "Si", "C", "C", "C", "C", "C", "C", "C", "C", "C", "Si", "Si", "Si", "Si", "Si", "Si", "Si", "Si", "Si", "C", "C", "C", "C", "C", "C", "C", "C", "C", "Si", "Si", "Si", "Si", "Si", "Si", "Si", "Si", "Si", "C", "C", "C", "C", "C", "C", "C", "C", "C", "Si", "Si", "Si", "Si", "Si", "Si", "Si", "Si", "Si", "C", "C", "C", "C", "C", "C", "C", "C", "C", "Si", "Si", "Si", "Si", "Si", "Si", "Si", "Si", "Si", "C", "C", "C", "C", "C", "C", "C", "C", "C", "Si", "Si", "Si", "Si", "Si", "Si", "Si", "Si", "Si", "Au", "Au", "Au", "Au", "Sb", "Sb", "Sb", "Sb", "Sb", "Sb", "Sb", "Sb", "Sb", "Au", "Au", "Au", "Au", "Sb", "Sb", "Sb", "Sb", "Sb", "Sb", "Sb", "Sb", "Au", "Au", "Au", "Au", "Sb"], "cartesian_positions_angstrom": [[5.554, 2.514, -13.859], [-0.299, 0.418, -13.809], [-0.252, 4.498, -13.586], [2.097, 6.816, -13.007], [5.464, 5.155, -12.852], [2.022, 2.847, -12.695], [4.852, 0.62, -11.699], [-1.476, 5.88, -11.315], [0.695, 0.667, -11.274], [3.17, 4.991, -11.193], [6.746, 1.676, -10.017], [2.974, 2.023, -10.036], [2.691, 7.168, -9.775], [-3.279, 6.851, -9.789], [-0.033, 2.311, -9.713], [-1.869, 4.088, -9.69], [0.272, 6.585, -9.716], [1.29, 4.409, -9.657], [4.987, 4.664, -9.646], [-3.081, 7.123, -7.92], [-0.016, 7.054, -7.906], [0.01, 1.826, -7.874], [3.061, 7.103, -7.896], [3.094, 1.794, -7.889], [-1.568, 4.421, -7.843], [4.622, 4.45, -7.826], [1.549, 4.441, -7.799], [6.175, 1.771, -7.815], [4.62, 0.883, -7.342], [1.563, 0.92, -7.31], [7.697, 0.905, -7.255], [-1.562, 6.209, -7.265], [3.09, 3.536, -7.252], [4.607, 6.229, -7.247], [6.137, 3.52, -7.194], [1.538, 6.214, -7.204], [-0.004, 3.567, -7.181], [1.539, 6.222, -5.328], [4.613, 0.877, -5.388], [3.082, 3.552, -5.346], [4.612, 6.224, -5.351], [7.706, 0.884, -5.35], [6.147, 3.548, -5.316], [-1.547, 6.214, -5.362], [1.54, 0.892, -5.379], [-0.005, 3.56, -5.313], [3.081, 7.112, -4.72], [6.149, 1.762, -4.736], [4.61, 4.442, -4.722], [-3.077, 7.114, -4.735], [0.007, 1.771, -4.726], [-1.547, 4.444, -4.714], [-0.008, 7.11, -4.734], [3.082, 1.771, -4.744], [1.547, 4.44, -4.718], [3.076, 7.103, -2.836], [6.152, 1.776, -2.836], [4.614, 4.44, -2.836], [-3.076, 7.103, -2.836], [0.0, 1.776, -2.836], [-1.538, 4.44, -2.836], [0.0, 7.103, -2.836], [3.076, 1.776, -2.836], [1.538, 4.44, -2.836], [0.0, 0.0, -2.205], [7.69, 2.664, -2.205], [6.152, 5.327, -2.205], [-1.538, 7.991, -2.205], [1.538, 2.664, -2.205], [0.0, 5.327, -2.205], [1.538, 7.991, -2.205], [4.614, 2.664, -2.205], [3.076, 5.327, -2.205], [0.0, 0.0, -0.312], [7.69, 2.664, -0.312], [6.152, 5.327, -0.312], [-1.538, 7.991, -0.312], [1.538, 2.664, -0.312], [0.0, 5.327, -0.312], [1.538, 7.991, -0.312], [4.614, 2.664, -0.312], [3.076, 5.327, -0.312], [3.076, 7.103, 0.312], [6.152, 1.776, 0.312], [4.614, 4.44, 0.312], [-3.076, 7.103, 0.312], [0.0, 1.776, 0.312], [-1.538, 4.44, 0.312], [0.0, 7.103, 0.312], [3.076, 1.776, 0.312], [1.538, 4.44, 0.312], [3.076, 7.103, 2.199], [6.152, 1.776, 2.199], [4.614, 4.44, 2.199], [-3.076, 7.103, 2.199], [0.0, 1.776, 2.199], [-1.538, 4.44, 2.199], [0.0, 7.103, 2.199], [3.076, 1.776, 2.199], [1.538, 4.44, 2.199], [1.538, 6.215, 2.83], [4.614, 0.888, 2.83], [3.076, 3.552, 2.83], [4.614, 6.215, 2.83], [7.69, 0.888, 2.83], [6.152, 3.552, 2.83], [-1.538, 6.215, 2.83], [1.538, 0.888, 2.83], [0.0, 3.552, 2.83], [1.538, 6.216, 4.727], [4.614, 0.89, 4.727], [3.078, 3.554, 4.727], [4.615, 6.217, 4.728], [7.69, 0.889, 4.727], [6.154, 3.554, 4.726], [-1.538, 6.217, 4.728], [1.538, 0.889, 4.728], [0.001, 3.552, 4.727], [3.076, 7.104, 5.348], [6.152, 1.779, 5.347], [4.617, 4.442, 5.348], [-3.075, 7.105, 5.35], [0.0, 1.777, 5.349], [-1.536, 4.441, 5.35], [-0.0, 7.106, 5.345], [3.075, 1.779, 5.348], [1.538, 4.44, 5.348], [-0.001, 7.109, 7.237], [4.619, 4.446, 7.238], [-0.0, 1.778, 7.242], [3.076, 7.105, 7.24], [6.151, 1.783, 7.241], [1.539, 4.441, 7.24], [-1.533, 4.444, 7.244], [3.073, 1.783, 7.242], [-3.075, 7.108, 7.248], [1.537, 7.996, 7.858], [0.007, 5.335, 7.871], [3.078, 0.009, 7.865], [3.078, 5.325, 7.869], [-1.534, 2.666, 7.87], [-4.616, 7.997, 7.872], [4.611, 2.674, 7.866], [-3.072, 5.329, 7.876], [1.531, 2.669, 7.878], [1.534, 7.998, 9.762], [3.079, 5.32, 9.759], [0.011, 5.342, 9.771], [7.692, 2.667, 9.772], [-4.618, 7.994, 9.779], [4.606, 2.678, 9.767], [-3.066, 5.33, 9.787], [3.076, 0.014, 9.778], [1.522, 2.669, 9.784], [3.068, 7.091, 10.36], [6.145, 1.788, 10.366], [-1.518, 4.443, 10.386], [-3.076, 7.108, 10.38], [3.068, 1.793, 10.375], [-0.0, 7.114, 10.39], [1.542, 4.447, 10.437], [4.614, 4.45, 10.44], [-0.008, 1.775, 10.446], [-0.052, 7.146, 12.79], [1.572, 4.466, 12.875], [4.707, 4.519, 12.862], [-0.112, 1.665, 12.884], [2.941, 6.889, 12.954], [6.043, 1.865, 12.968], [-1.242, 4.369, 12.996], [-2.989, 7.257, 13.004], [2.99, 2.034, 13.028], [5.673, 5.173, 15.416], [8.318, 1.089, 15.616], [1.676, 4.925, 15.629], [3.702, 1.123, 16.0], [-0.719, 6.484, 16.6], [1.435, 2.408, 16.936], [3.673, 6.493, 16.879], [5.987, 2.438, 16.78], [-0.891, 3.829, 17.292], [0.354, 0.356, 18.464], [1.457, 6.577, 18.525], [4.893, 4.488, 18.365], [-1.809, 7.062, 19.2], [6.089, 1.284, 19.353], [2.628, 3.11, 19.35], [-0.807, 3.742, 20.223], [8.416, 1.093, 20.899], [6.086, 5.086, 20.762], [3.818, 1.161, 20.872], [1.521, 5.147, 20.873], [3.856, 6.417, 21.732]]}}], "notes_on_the_results": {"notes": ["the search could add or remove atoms at the chemical potentials given, as if from a reservoir, and the interface energy includes what that gained; had the two crystals been their only source, with pure elements left over, the same cells would give 2.09 J/m², or less if those elements reacted in turn"]}, "run_times": ["structure search with the learned potential PET-MAD (193 atoms): 919 s on 16 vCPUs (AMD EPYC).", "r²SCAN relaxation in our DFT code (193 atoms): 191 s on 16 vCPUs (AMD EPYC).", "r²SCAN single point in our DFT code (193 atoms): 662 s on 16 vCPUs (AMD EPYC)."]}